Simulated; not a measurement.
{"formula": "NaLiCdF4", "space_group": "Imma", "property": "spin–orbit splittings at the band edges", "method": {"name": "r²SCAN with spin–orbit coupling", "program": "dft", "known_error": "In our tests on 11 semiconductors with no atom heavier than tellurium, r²SCAN's split-off energies were typically 5% under the measured ones (in Carrier and Wei, arXiv:cond-mat/0403409), while its gaps are usually too narrow, and its spin splittings have had only one test against measurement (Sakano et al., arXiv:1205.3005)."}, "notes": ["The bands, and so the gap, were made self-consistent with spin–orbit coupling, with no atom moved.", "The crystal has an inversion, which with time reversal keeps every level twofold, so no band's spins are split.", "The remaining notes are on the crystal's structure and ground state.", "The gap of a halide in r²SCAN is typically 25 to 35% too narrow, by our tests."], "structure": {"cell": {"a": 6.233, "b": 6.558, "c": 8.955}, "sites": [["Na", "4c", 0.25, 0.25, 0.25], ["Li", "4e", 0, 0.25, 0.6371], ["Cd", "4a", 0, 0, 0], ["F", "8h", 0, 0.0016, 0.7553], ["F", "8i", 0.2479, 0.25, 0.9962]], "relaxed_in": "r²SCAN", "starting_structure": "a calculated one from the Alexandria database"}, "values": {"r²SCAN_gap_without_the_coupling_eV": 4.85, "r²SCAN_gap_with_the_coupling_eV": 4.84, "valence_top_at": "Γ", "conduction_bottom_at": "Γ", "valence_spin_splitting_meV": 0, "valence_spin_splitting_coefficient_α_eV_Å": 0, "conduction_spin_splitting_meV": 0, "conduction_spin_splitting_coefficient_α_eV_Å": 0}, "ground_state": {"method": "r²SCAN", "program": "dft", "energy_above_hull_meV_per_atom": 68, "magnetic_order": "none"}, "notes_on_the_results": {"notes": ["Without the coupling, neither edge is a threefold level that lies clear of the other bands, so no split-off energy is given."]}, "run_times": {"this_property": ["r²SCAN+SOC single point with band energies (14 atoms, 48 k-points, with a search for the band edges over many further k-points): 14 s on 16 vCPUs (Intel Xeon)."]}}